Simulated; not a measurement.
{"series": "Core levels after a step on hydroxylated α-Al₂O₃(0001), with 15.3 bridging OH per nm²: H₂O replaces one Me of grafted AlMe₃ monomer", "what_changes": "the number of ligands lost to the surface before", "about": "These values are gathered from the members' own records, and the series may have further members that aren't given here. A pair of members is compared in the methods that have both. The methods disagree on it if two put it in opposite orders, each by more than any stated margin, and it's otherwise too close to tell if one is within that margin. Signs are counted likewise. A percentage is null where the mean size is within the margin. Agreement between methods doesn't show that they're right.", "quantities": [{"quantity": "Al 2p3/2 binding energy from the clean face's vacuum level, in eV", "methods_and_checks": ["Plane-wave PAW DFT in VASP 6.6.1, as the difference of total energies with and without a core hole, corrected on a surface for the hole's periodic images. Each functional takes the same structure, which r²SCAN+rVV10 in our DFT code relaxed, mostly from a learned potential's proposal. Each element's binding energies are tied to one measured line, so the functionals' agreement on their size shows little, and it's their changes between members that test them. The runs have a frozen core, and on our test molecules r²SCAN's 2p shifts of Al, Si, P and S were on average 6 to 7% larger than all-electron PySCF's, by up to 0.6 eV, and some metals' were off by as large a share or more. A small shift whose initial- and final-state parts nearly cancel can be off by a larger one. A member with unlike atoms of an element gives the sort that its note names. Unless the quantity names an element, that atom can be of another element from one member to the next, as the one that binds comes first. Outside metals each face has its own zero, its vacuum level, so a change of binding energy between faces includes that of their potentials, and spectra wouldn't show it as it stands. Members can differ in their site and coverage, and their own records have the known errors."], "members": [{"member": "1", "note": "2p3/2 of Al in CH4AlO, bonded to O and C, and to 2 O of the surface; its sort is unchecked against measurements", "r²SCAN": 77.33, "HSE06": 77.26, "PBEsol": 77.18}, {"member": "2", "note": "2p3/2 of Al in AlHO, bonded to O, and to 3 O of the surface; its sort is unchecked against measurements", "r²SCAN": 77.62, "HSE06": 77.57, "PBEsol": 77.47}], "agreement": {"margin": 0.1, "all methods": {"on_each_member's_sign": {"agree": 2, "disagree": 0}, "on_each_pair's_order": {"agree": 1, "disagree": 0}}, "HSE06 against r²SCAN": {"on_each_member's_sign": {"agree": 2, "disagree": 0}, "on_each_pair's_order": {"agree": 1, "disagree": 0}, "mean_difference": -0.06, "mean_absolute_difference_as_percent_of_the_mean_size": 0.1, "mean_absolute_difference_in_changes_between_members_as_percent_of_their_mean_size": 6.9}, "PBEsol against r²SCAN": {"on_each_member's_sign": {"agree": 2, "disagree": 0}, "on_each_pair's_order": {"agree": 1, "disagree": 0}, "mean_difference": -0.15, "mean_absolute_difference_as_percent_of_the_mean_size": 0.2, "mean_absolute_difference_in_changes_between_members_as_percent_of_their_mean_size": 0.0}}}, {"quantity": "O 1s binding energy from the clean face's vacuum level, in eV", "methods_and_checks": ["Plane-wave PAW DFT in VASP 6.6.1, as the difference of total energies with and without a core hole, corrected on a surface for the hole's periodic images. Each functional takes the same structure, which r²SCAN+rVV10 in our DFT code relaxed, mostly from a learned potential's proposal. Each element's binding energies are tied to one measured line, so the functionals' agreement on their size shows little, and it's their changes between members that test them. The runs have a frozen core, and on our test molecules r²SCAN's 2p shifts of Al, Si, P and S were on average 6 to 7% larger than all-electron PySCF's, by up to 0.6 eV, and some metals' were off by as large a share or more. A small shift whose initial- and final-state parts nearly cancel can be off by a larger one. A member with unlike atoms of an element gives the sort that its note names. Unless the quantity names an element, that atom can be of another element from one member to the next, as the one that binds comes first. Outside metals each face has its own zero, its vacuum level, so a change of binding energy between faces includes that of their potentials, and spectra wouldn't show it as it stands. Members can differ in their site and coverage, and their own records have the known errors."], "members": [{"member": "1", "note": "1s of O in CH4AlO, bonded to H and Al; its sort is unchecked against measurements", "r²SCAN": 535.26, "HSE06": 535.17, "PBEsol": 535.3}, {"member": "2", "note": "1s of O in AlHO, bonded to H and Al; its sort is unchecked against measurements", "r²SCAN": 535.76, "HSE06": 535.71, "PBEsol": 535.78}], "agreement": {"margin": 0.1, "all methods": {"on_each_member's_sign": {"agree": 2, "disagree": 0}, "on_each_pair's_order": {"agree": 1, "disagree": 0}}, "HSE06 against r²SCAN": {"on_each_member's_sign": {"agree": 2, "disagree": 0}, "on_each_pair's_order": {"agree": 1, "disagree": 0}, "mean_difference": -0.07, "mean_absolute_difference_as_percent_of_the_mean_size": 0.0, "mean_absolute_difference_in_changes_between_members_as_percent_of_their_mean_size": 8.0}, "PBEsol against r²SCAN": {"on_each_member's_sign": {"agree": 2, "disagree": 0}, "on_each_pair's_order": {"agree": 1, "disagree": 0}, "mean_difference": 0.03, "mean_absolute_difference_as_percent_of_the_mean_size": 0.0, "mean_absolute_difference_in_changes_between_members_as_percent_of_their_mean_size": 4.0}}}, {"quantity": "shift from the substrate's own line, of a surface atom that the species has changed, in eV", "methods_and_checks": ["Plane-wave PAW DFT in VASP 6.6.1, as the difference of total energies with and without a core hole, corrected on a surface for the hole's periodic images. Each functional takes the same structure, which r²SCAN+rVV10 in our DFT code relaxed, mostly from a learned potential's proposal. Each element's binding energies are tied to one measured line, so the functionals' agreement on their size shows little, and it's their changes between members that test them. The runs have a frozen core, and on our test molecules r²SCAN's 2p shifts of Al, Si, P and S were on average 6 to 7% larger than all-electron PySCF's, by up to 0.6 eV, and some metals' were off by as large a share or more. A small shift whose initial- and final-state parts nearly cancel can be off by a larger one. A member with unlike atoms of an element gives the sort that its note names. Unless the quantity names an element, that atom can be of another element from one member to the next, as the one that binds comes first. Outside metals each face has its own zero, its vacuum level, so a change of binding energy between faces includes that of their potentials, and spectra wouldn't show it as it stands. Members can differ in their site and coverage, and their own records have the known errors."], "members": [{"member": "1", "note": "1s of surface O bonded to 2 Al, and to Al of the species; its sort is unchecked against measurements", "r²SCAN": -0.36, "HSE06": -0.35, "PBEsol": -0.35}, {"member": "2", "note": "1s of surface O bonded to 2 Al, and to Al of the species; its sort is unchecked against measurements", "r²SCAN": -0.04, "HSE06": -0.03, "PBEsol": -0.04}], "agreement": {"margin": 0.1, "all methods": {"on_each_member's_sign": {"agree": 1, "disagree": 0, "too_close_to_tell": 1}, "on_each_pair's_order": {"agree": 1, "disagree": 0}}, "HSE06 against r²SCAN": {"on_each_member's_sign": {"agree": 1, "disagree": 0, "too_close_to_tell": 1}, "on_each_pair's_order": {"agree": 1, "disagree": 0}, "mean_difference": 0.01, "mean_absolute_difference_as_percent_of_the_mean_size": 5.0, "mean_absolute_difference_in_changes_between_members_as_percent_of_their_mean_size": 0.0}, "PBEsol against r²SCAN": {"on_each_member's_sign": {"agree": 1, "disagree": 0, "too_close_to_tell": 1}, "on_each_pair's_order": {"agree": 1, "disagree": 0}, "mean_difference": 0.005, "mean_absolute_difference_as_percent_of_the_mean_size": 2.5, "mean_absolute_difference_in_changes_between_members_as_percent_of_their_mean_size": 3.1}}}]}